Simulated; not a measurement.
{"formula": "Sb3O7F", "space_group": "Cmmm", "property": "surface energy and work function", "of": {"face": "(1 1 0)", "termination": "half a plane of F, with O at 0.90 Å beneath it as cut"}, "method": {"name": "r²SCAN on a slab", "program": "dft", "known_error": "In our r²SCAN tests, work functions were 0.2 eV too low on average and up to 0.7 (37 faces of 16 crystals), and five elements' mean surface energies within 21% of measurement; compounds' are untested."}, "notes": ["The surface stress is rough: in our test on one face of a metal, it went from 0.8 to 1.9 N/m with the mesh and the thickness.", "The cut leaves half of one plane on each side, and a face that ends in a whole plane can have very different values.", "The cut breaks 8.4 Sb–O (2.05 Å) and 4.2 Sb–F (2.12 Å) bonds per nm², for the two new faces together.", "The slab is bare and stoichiometric. A learned potential (PET-OMat) chose its cut and starting positions, from which r²SCAN relaxed it, with its middle held. A reconstruction may have been missed, and no other thickness was tried.", "The values leave out spin–orbit coupling."], "caution": "Some of these results are doubtful; see the notes after them.", "values": {"surface_energy_J_per_m2": 0.68, "work_function_eV": null, "tensile_surface_stress_averaged_over_directions_N_per_m": 1.1, "outer_atoms_move_out_from_slab_middle_A": {"F": 0.6}}, "structure": {"cell": {"a": 6.398, "b": 10.831, "c": 3.777}, "sites": [["Sb", "2a", 0, 0, 0], ["Sb", "4i", 0, 0.3041, 0], ["O", "2d", 0, 0, 0.5], ["O", "4j", 0, 0.3184, 0.5], ["O", "8p", 0.1907, 0.1465, 0], ["F", "2b", 0.5, 0, 0]], "relaxed_in": "r²SCAN", "starting_structure": "a calculated one from the Materials Project", "slab": {"atoms": 44, "thickness_A": 11.0, "surface_cell": {"a": 6.29, "b": 7.55, "gamma": 90.0}}}, "ground_state": {"method": "r²SCAN", "program": "dft", "energy_above_hull_meV_per_atom": 39, "magnetic_order": "none"}, "notes_on_the_results": {"notes": ["The crystal has next to no gap, but the slab has one of 0.79 eV, and its Fermi level is taken at the middle of that. So its levels are unreliable, and aren't given as values.", "Relaxing moves F atoms by up to 1.2 Å, so the values are of a face that has rearranged, and may no longer end as it was cut.", "Relaxed in a learned potential, the crystal itself gains a little by distorting, which may have lowered this surface energy by up to 0.04 J/m².", "The remaining notes are on the crystal's structure and ground state.", "In r²SCAN, a gap as narrow as this crystal's is often half the real one, or less."]}, "run_times": {"this_property": ["The learned potential PET-OMat, first guess at the structure, which DFT may not use (11 atoms): 7 s on 4 vCPUs (Intel Xeon).", "The learned potential PET-OMat, screening and relaxations of candidate slabs, 3 runs (at most 112 atoms): from 2.5 min (1 face) to 12 min (13 faces) on 16 vCPUs, summing to 17 min.", "r²SCAN relaxation in a fixed cell, 3 runs (cell with vacuum): from 17 s (22 atoms, 60 k-points, 6 steps) to 51 s (44 atoms, 40 k-points, 8 steps) on 16 vCPUs (AMD EPYC), summing to 1.8 min.", "r²SCAN single point, 6 runs: from 19 s (11 atoms, 1,575 k-points) to 51 s (44 atoms, 72 k-points, cell with vacuum) on 16 vCPUs, summing to 3.9 min.", "r²SCAN single point with band energies, 2 runs (44 atoms, cell with vacuum): 64 s (75 k-points, bands at 21 k-points) and 76 s (72 k-points, bands at 16 k-points) on 16 vCPUs (AMD EPYC).", "Together these used 6.7 vCPU-hours.", "These runs were for 3 cuts of its faces together."]}}